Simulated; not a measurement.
{"formula": "CrFe2GaC", "space_group": "P4/mmm", "property": "orbital make-up of the electronic states", "method": {"name": "r²SCAN, with Löwdin's projections of the states", "program": "our DFT code", "known_error": "In our tests on 61 crystals, our DFT code and VASP agreed within 0.05 eV on a centre and 1 point on a share nine times in ten, but another choice of orbitals often changes a share by 10 to 60% of itself, and typically moves a centre by 0.1 eV, or by 0.3 for an early metal's d and 0.7 for a metal's p."}, "notes": ["Our DFT code projects the states on free atoms' orbitals, made orthogonal by Löwdin's method, and our own script averages over energy, so counts and shares are approximate.", "A shell's centre is the mean energy of the middle 80% of its filled states, over all its element's atoms, and its marks are the means around their 10% and 90% points. Its count includes its share of the bonds, so a formally empty shell has one too.", "Energies are from the Fermi level, and states are counted down to −12 eV, or −17 for Cr 3d, Ga 4s, Ga 4p and C 2p. A shell may have gaps between its marks, so its centre is a mean and needn't be a level. Weight in a distant band can pull a mark far out, and the centre too.", "Densities of states are of both spins, and are converged to about 5%, except beside narrow peaks and in dips. Those at the Fermi level are averaged over about 0.1 eV, so beside a steep edge they take in its tail.", "The rest of the states lies in shells that aren't named, such as most elements' outer s, or in no orbital, as between the atoms. Most metals' empty p shells aren't projected on, so their neighbours' counts and shares take in part of that weight.", "The remaining notes are on the crystal's structure and ground state.", "r²SCAN puts the magnetic metals Cr, Fe and Co too low in energy beside many of their compounds, so one that has been made can seem unstable, most of all where that element is among its competing phases.", "r²SCAN can give a metal moments that are too large, or that the real one lacks, and can choose the wrong order."], "caution": "The crystal's structure or ground state is in some doubt; see the notes after the results.", "structure": {"cell": {"a": 3.812, "c": 3.877}, "sites": [["Cr", "1a", 0, 0, 0], ["Fe", "2e", 0, 0.5, 0.5], ["Ga", "1c", 0.5, 0.5, 0], ["C", "1b", 0, 0, 0.5]], "relaxed_in": "r²SCAN", "starting_structure": "a calculated one from the Alexandria database"}, "values": {"filled_shells": {"Cr 3d": {"electrons_per_atom": 5.2, "centre_eV": -2.3, "lower_mark_eV": -6.2, "upper_mark_eV": -0.5}, "Fe 3d": {"electrons_per_atom": 6.6, "centre_eV": -2.9, "lower_mark_eV": -5.5, "upper_mark_eV": -0.8}, "Ga 4s": {"electrons_per_atom": 1.2, "centre_eV": -7.58, "lower_mark_eV": -8.8, "upper_mark_eV": -3.9}, "Ga 4p": {"electrons_per_atom": 2.5, "centre_eV": -3.64, "lower_mark_eV": -7.1, "upper_mark_eV": -1.4}, "C 2p": {"electrons_per_atom": 3.4, "centre_eV": -5.38, "lower_mark_eV": -7.5, "upper_mark_eV": -2.6}}, "states_at_the_fermi_level_per_eV_per_atom": 0.58, "mean_states_per_eV_per_atom_in_ranges_from_the_fermi_level": {"−1.5 to 0 eV": 0.76, "−0.3 to 0 eV": 0.44, "0 to 0.3 eV": 0.63, "0 to 1.5 eV": 0.75}, "shares_at_the_fermi_level_percent": {"Fe 3d": 55, "Cr 3d": 35, "Ga 4p": 3, "C 2p": 2, "the rest": 4}, "states_at_the_fermi_level_per_eV_per_atom_of_its_element": {"Cr 3d": 1.03, "Fe 3d": 0.8, "Ga 4s": 0.012, "Ga 4p": 0.091, "C 2p": 0.055}}, "ground_state": {"method": "r²SCAN", "program": "our DFT code", "energy_above_hull_meV_per_atom": 141, "magnetic_order": "ferrimagnetic"}, "notes_on_the_results": {"notes": ["Within 1.5 eV of the Fermi level the density of states, per eV and atom and averaged over about 0.1 eV, is highest (1.21) at −1.30 eV. It stays above half of that from −2.28 to −0.78 eV, which reaches beyond those 1.5 eV. Within 1.5 eV of the Fermi level it is lowest (0.39) at −0.20 eV.", "The remaining notes are on the crystal's structure and ground state.", "Against the structure on which the magnetic orders were first compared, the lowest one's relaxation strains the crystal by up to 2.4%."]}, "run_times": {"this_property": ["Our DFT code, r²SCAN single point with density of states (10 atoms, 9×9×9 k-mesh, 17×17×17 k-mesh for the density of states, spin-polarised): 57 s on 16 vCPUs (AMD EPYC)."]}}